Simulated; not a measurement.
{"material": "amorphous Ge₂₄Se₆₅Te₁₁", "nominal_atomic_percent": {"Ge": 24.0, "Se": 65.0, "Te": 11.0}, "how_its_cells_were_made": "A learned potential (a NEP) cooled 6 melts of about 100 atoms (starting temperature 1200 K) at 0.7 K/ps, under 0.3 GPa, and another, PET-MAD, annealed them. VASP, in r²SCAN+rVV10 without spin, then relaxed each glass's atoms and volume at 0 K. The melts were cooled under a load, which was chosen to bring six trial glasses near their measured densities. So fast a quench leaves more disorder than a real glass has, and the composition may really crystallise or unmix.", "cell": "Number 4 of 6. One cell's values scatter about the glass's.", "atoms_in_the_cell": {"Ge": 24, "Se": 65, "Te": 11}, "structure": {"method": "A learned potential's quench, last relaxed in r²SCAN+rVV10 by our DFT code.", "cubic_cell_side_angstrom": 14.596, "positions_angstrom": {"Ge": [[14.47, 14.46, 9.37], [7.97, 5.03, 6.94], [0.17, 8.74, 5.53], [1.43, 8.12, 8.64], [8.1, 8.46, 13.25], [2.51, 12.15, 13.83], [12.93, 8.04, 10.29], [5.93, 10.5, 4.24], [7.22, 6.35, 10.39], [4.54, 4.15, 11.69], [13.34, 4.39, 13.86], [6.47, 12.04, 7.02], [11.09, 13.48, 2.47], [0.04, 11.39, 11.22], [0.4, 1.72, 7.11], [2.48, 2.4, 10.19], [9.94, 8.54, 10.31], [5.13, 2.24, 0.13], [5.93, 5.23, 4.56], [4.13, 5.0, 2.01], [11.51, 6.25, 1.83], [4.58, 10.62, 1.45], [13.65, 11.59, 4.11], [10.52, 4.83, 4.38]], "Se": [[6.49, 5.2, 2.22], [12.24, 8.14, 0.64], [6.71, 3.38, 5.8], [9.55, 9.98, 12.17], [11.9, 1.1, 2.05], [8.57, 10.94, 6.93], [5.86, 11.03, 13.93], [12.77, 5.32, 3.68], [9.47, 6.5, 3.05], [4.79, 10.53, 6.3], [1.42, 11.69, 4.37], [12.87, 13.3, 5.56], [4.87, 2.24, 10.29], [2.26, 11.35, 10.1], [0.07, 6.36, 13.65], [10.66, 13.13, 4.76], [11.2, 6.69, 11.15], [12.96, 12.09, 1.86], [13.12, 12.55, 9.84], [10.33, 5.13, 6.74], [1.94, 9.41, 4.12], [13.31, 3.69, 11.67], [2.33, 10.38, 0.76], [1.44, 0.43, 11.07], [5.76, 8.88, 12.92], [3.47, 13.93, 0.45], [2.05, 3.19, 7.98], [6.88, 6.93, 5.97], [3.34, 6.76, 0.6], [1.05, 6.88, 1.13], [3.2, 2.95, 1.31], [5.98, 12.83, 9.18], [3.75, 1.33, 4.3], [14.54, 6.52, 9.53], [9.79, 2.6, 4.05], [7.82, 4.38, 9.24], [6.04, 4.07, 13.55], [5.25, 12.36, 2.88], [2.6, 6.92, 6.96], [4.35, 0.57, 13.18], [6.52, 1.21, 1.75], [11.14, 4.6, 0.15], [8.29, 10.46, 4.59], [4.86, 6.31, 10.69], [0.32, 9.93, 7.61], [1.09, 14.05, 7.35], [8.32, 6.2, 12.51], [0.03, 3.12, 0.83], [13.9, 9.36, 12.08], [4.02, 11.61, 12.08], [7.99, 1.24, 11.67], [5.23, 8.76, 2.76], [9.01, 12.72, 1.7], [12.75, 9.42, 4.52], [2.88, 9.07, 10.29], [2.17, 4.06, 11.88], [0.55, 6.42, 5.85], [8.38, 8.69, 0.98], [7.87, 8.24, 9.14], [13.12, 1.66, 8.62], [3.58, 5.32, 4.3], [6.7, 13.91, 5.57], [11.61, 9.44, 8.87], [0.29, 12.65, 13.21], [0.05, 2.4, 4.87]], "Te": [[8.42, 12.54, 10.03], [9.03, 1.88, 1.63], [9.92, 14.18, 8.53], [13.89, 0.78, 0.38], [10.89, 13.18, 12.79], [12.09, 1.13, 12.35], [8.63, 14.18, 13.99], [4.6, 0.41, 6.52], [1.39, 0.52, 3.83], [10.56, 10.02, 1.27], [10.03, 1.77, 10.39]]}}, "density": {"method": "The volume that VASP's r²SCAN+rVV10 gave after the learned potential's quench.", "known_error": "It was about 4% under the measured density in 32 chalcogenide glasses and films.", "g_per_cm3": 4.42}, "thermal_conductivity": {"method": "Calculated by the harmonic theory of Allen and Feldman, in r²SCAN+rVV10 without spin, by our plane-wave PAW DFT code. That relaxed the cell's atoms again at its volume, to 0.003 eV/Å, and found its force constants by perturbation theory, at 300 eV and Γ. They were interpolated to 4×4×4 wavevectors, with the long-ranged forces of the Born charges. A mode's diffusivity sums its couplings to the others by the heat flux, and we gave that sum's delta function a Gaussian's standard deviation of 0.37 meV, which is four spacings of the lower half of the modes. The modes have Bose–Einstein statistics, and the structure is frozen at every temperature. Anharmonicity, the long free paths of sound waves, any electrons' heat and a film's interfaces are left out.", "known_error": "It usually reads low, and it failed its check on changes. For about 35 chalcogenide glasses and films at room temperature, it gave a median of about 0.75 of the measured value, and 0.6 to 1.15 for eight in ten. Most bulk selenides read about 0.7, as did Ge₂Sb₂Te₅, the best-measured film, while one laboratory's films and two Te-rich glasses mostly read high. It followed the changes among bulk Ge–Ga–Se glasses, but among like tellurides it did worse than assuming none. Other temperatures are unchecked, and many such glasses soften or crystallise below 600 K.", "cautions": ["Some of these results are doubtful; see the notes after them."], "at_300_k_w_per_m_k": 0.14, "along_x_y_and_z_at_300_k_w_per_m_k": [0.151, 0.129, 0.14], "by_temperature_w_per_m_k": {"100 K": 0.126, "150 K": 0.134, "200 K": 0.138, "250 K": 0.139, "300 K": 0.14, "400 K": 0.141, "500 K": 0.142, "600 K": 0.142}, "notes_on_the_results": {"cautions": ["In this cell, some interpolated modes away from Γ are imaginary, and are left out."]}}, "dielectric_response": {"method": "Perturbation theory in r²SCAN+rVV10 by our DFT code, on one shifted k-point, with the ions' part from the harmonic modes at Γ. One soft mode can dominate that part in a cell.", "known_error": "These weren't checked against measurements, and defect levels in a quenched cell's gap can inflate them. In 99 chalcogenide cells the electronic constant was a median 6% above that of a method in VASP, and the static one 9%.", "electronic_dielectric_constant": 7.43, "static_dielectric_constant": 11.4, "mean_born_charges_e": {"Ge": 2.4, "Se": -1.01, "Te": 0.76}}, "run_times": ["r²SCAN+rVV10 relaxation, perturbation theory with a field and Allen–Feldman sums in our DFT code (100 atoms): 1,152 s on 16 vCPUs (AMD EPYC)."]}